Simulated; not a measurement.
{"formula": "GdBiV2O8", "space_group": "I-4m2", "property": "refractive index and optical absorption", "method": {"name": "r²SCAN by independent particles, moved to HSE06's gap, without excitons, local fields, phonons or spin–orbit coupling", "program": "dft", "known_error": "We have no test on magnets, and in our tests on 54 other crystals with direct gaps over 1.2 eV, it missed the refractive index measured below the gap by 3% on average."}, "notes": ["In a magnet one shift for all transitions is crude, and those within an ion's own shell, which colour many such crystals, are missing. r²SCAN misplaces the f levels of Gd, so the transitions from or to them are unreliable.", "The onsets share the error of HSE06's gap. In our tests on 35 oxides of early transition metals to which it gave over 4 eV, HSE06's gap was always wider than the measured one, mostly an edge of absorption, by 1.0 eV on average.", "Coordinates of k are in the reciprocal axes of the conventional cell.", "The remaining notes are on the crystal's structure and ground state.", "r²SCAN can choose the wrong magnetic order, or give one to a crystal that really has none."], "caution": "The crystal's structure or ground state is in some doubt; see the notes after the results.", "values": {"refractive_index_at_long_wavelengths": 2.17, "electronic_permittivity": 4.71, "refractive_index_at_589_nm": 2.24, "refractive_index_at_589_nm_by_polarisation": {"across c": 2.17, "along c": 2.39}, "birefringence_at_long_wavelengths": 0.198, "birefringence_at_589_nm": 0.222, "abbe_number": 22, "onset_of_direct_absorption_at_1_per_μm_eV": 4.47, "onset_above_band_gap_eV": 0.36, "onset_of_direct_absorption_at_10_per_μm_eV": 4.49, "direct_absorption_at_589_nm_per_μm": 0, "efficiency_of_an_ideal_solar_cell_0.5_μm_thick_by_direct_absorption_percent": 0.0}, "structure": {"cell": {"a": 7.261, "c": 6.39}, "sites": [["Gd", "2a", 0, 0, 0], ["Bi", "2c", 0, 0.5, 0.25], ["V", "2b", 0, 0, 0.5], ["V", "2d", 0, 0.5, 0.75], ["O", "8i", 0.1798, 0, 0.6726], ["O", "8i", 0.3168, 0, 0.0811]], "relaxed_in": "r²SCAN", "starting_structure": "a calculated one, made by putting other elements into a structure from the Materials Project or the Crystallography Open Database and relaxing it with the learned potential PET-OMat"}, "ground_state": {"method": "r²SCAN", "program": "dft", "energy_above_hull_meV_per_atom": 2, "magnetic_order": "ferromagnetic", "kind_of_order_is_decided_in_this_method": false}, "notes_on_the_results": {"notes": ["Every transition is moved up by 1.00 eV, which makes the least direct gap 4.47 eV, as in HSE06. The band gap in HSE06 is 4.12 eV, and without phonons nothing is absorbed between the two.", "The transition across r²SCAN's least direct gap, at a point near k = (0.4, 0.4, 0.5), is allowed: its Kane energy 2|p|²/m is 1.81 eV, as a mean over polarisations (0.42 across c and 4.6 along c). That is summed over the 2 transitions within about 0.03 eV of the lowest.", "Up to 11 eV, the mean ε₂, smoothed by 0.1 eV, has peaks of 3.9 at 4.8 eV, 5.5 at 5.4 eV, 5.8 at 6.1 eV and 7.1 at 7.6 eV.", "The remaining notes are on the crystal's structure and ground state.", "The magnetic order is undecided, since the lowest states are too close to rank with confidence.", "Without spin–orbit coupling, a wide gap in r²SCAN of an oxide of Bi is typically within about 10% of the measured edge of absorption."]}, "run_times": {"this_property": ["HSE06 single point with band energies (12 atoms, 3×3×3 k-mesh, bands at 8 k-points, spin-polarised): 29 s on 16 vCPUs (Intel Xeon).", "r²SCAN single point with independent-particle optics (12 atoms, 256 k-points, 116 bands, k·p interpolation between the k-points, spin-polarised): 1.9 min on 4 vCPUs (AMD EPYC).", "r²SCAN single point with independent-particle optics (12 atoms, 256 k-points, 1 k-point for the optics, 42 empty bands, spin-polarised): 3.2 min on 4 vCPUs (Intel Xeon).", "Together these used 28 vCPU-minutes."]}}